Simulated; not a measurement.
{"formula": "Li6Zr6HCl18", "space_group": "P1", "property": "vacancy", "of": {"defect": "Li vacancy", "site": ["Li", "1a", 0.8816, 0.0698, 0.626], "charge": 0}, "method": {"name": "r²SCAN supercell, relaxed in a fixed cell", "program": "dft", "known_error": "In 25 pure metals the vacancy's energy was 0.3 eV from the measured one on average and up to 1.1 eV off, and five vacancies other than O's in compounds with a gap were 0.2 to 1.1 eV too low; no alloy or metallic compound was checked, and of magnetic compounds only two oxides, whose O vacancies were 0.3 and 0.9 eV too high."}, "notes": ["It is in a ferromagnetic supercell of 62 atoms that repeats every 11.0 Å.", "In the compound the chemical potential of Li is at most its element's, and wherever it is lower, the vacancy costs less by as much.", "Only the neutral defect was calculated, though in a crystal with a gap a charged one may cost less.", "An element's sites are numbered in the order in which the structure lists them.", "The remaining notes are on the crystal's structure and ground state.", "r²SCAN can choose the wrong magnetic order, or give one to a crystal that really has none."], "caution": "The crystal's structure or ground state is in some doubt; see the notes after the results.", "values": {"formation_energy_with_its_atom_put_in_its_element_eV": 2.05, "the_same_with_no_atom_moved_eV": 2.45, "element_as": "bcc Li (space group Im-3m)", "change_of_net_moment_muB": 1.0}, "structure": {"cell": {"a": 8.899, "b": 9.686, "c": 9.702, "alpha": 110.86, "beta": 107.85, "gamma": 107.77}, "sites": [["Li", "1a", 0, 0, 0], ["Li", "1a", 0.0671, 0.5179, 0.693], ["Li", "1a", 0.2531, 0.372, 0.4439], ["Li", "1a", 0.3321, 0.8987, 0.1466], ["Li", "1a", 0.4472, 0.822, 0.5247], ["Li", "1a", 0.8816, 0.0698, 0.626], ["Zr", "1a", 0.4097, 0.3533, 0.8415], ["Zr", "1a", 0.504, 0.3111, 0.1606], ["Zr", "1a", 0.641, 0.6765, 0.2137], ["Zr", "1a", 0.688, 0.2208, 0.9347], ["Zr", "1a", 0.8284, 0.5843, 0.9829], ["Zr", "1a", 0.9142, 0.5366, 0.2982], ["H", "1a", 0.6702, 0.4378, 0.0778], ["Cl", "1a", 0.0349, 0.7494, 0.8838], ["Cl", "1a", 0.1045, 0.2546, 0.5785], ["Cl", "1a", 0.136, 0.7068, 0.2302], ["Cl", "1a", 0.1928, 0.1841, 0.9122], ["Cl", "1a", 0.2226, 0.635, 0.5644], ["Cl", "1a", 0.2945, 0.1443, 0.2615], ["Cl", "1a", 0.3541, 0.6056, 0.9695], ["Cl", "1a", 0.4063, 0.0852, 0.6575], ["Cl", "1a", 0.4552, 0.5494, 0.3347], ["Cl", "1a", 0.5064, 0.0332, 0.0178], ["Cl", "1a", 0.5617, 0.5028, 0.7143], ["Cl", "1a", 0.5986, 0.9395, 0.3773], ["Cl", "1a", 0.7314, 0.9541, 0.7703], ["Cl", "1a", 0.7666, 0.3929, 0.4319], ["Cl", "1a", 0.8192, 0.8592, 0.1245], ["Cl", "1a", 0.8765, 0.3454, 0.8122], ["Cl", "1a", 0.9206, 0.8065, 0.4879], ["Cl", "1a", 0.9765, 0.2883, 0.1739]], "relaxed_in": "r²SCAN", "starting_structure": "a calculated one from the Materials Project"}, "ground_state": {"method": "r²SCAN", "program": "dft", "energy_above_hull_meV_per_atom": 8, "magnetic_order": "ferromagnetic", "kind_of_order_is_decided_in_this_method": false}, "notes_on_the_results": {"notes": ["Of the sites that DFT relaxed, the cheapest is Li6.", "Relaxing moves the nearest atoms: 6 Cl by 0.01 to 0.15 Å outwards.", "The crystal's gap in r²SCAN is 0.46 eV, and the vacancy leaves 1.0 electrons in it, about 0.1 eV above the valence band.", "A learned potential (PET-OMat) gave DFT its first guesses, and found no other low minimum by pushing the atoms around this vacancy. Also relaxed: Li4, 0.01 eV higher (its largest move is H's 0.25 Å and its highest filled level lies about 0.1 eV above the valence band); Li1, 0.03 eV higher (its largest move is Zr's 0.24 Å); Li3, 0.03 eV higher (its largest move is Zr's 0.20 Å); Li2, 0.04 eV higher; Li5, 0.06 eV higher.", "The remaining notes are on the crystal's structure and ground state.", "The crystal's relaxation began in space group R-3 with 31 atoms in the primitive cell, and didn't keep that symmetry.", "In r²SCAN, a gap as narrow as this crystal's is often half the real one, or less."]}, "run_times": {"this_property": ["The learned potential PET-OMat, relaxations of a supercell with a vacancy (61 atoms, 6 defect positions): 95 s on 16 vCPUs (Intel Xeon).", "r²SCAN relaxation in a fixed cell, 7 runs (8 k-points, spin-polarised): from 1.8 min (61 atoms, 9 steps) to 3.5 min (61 atoms, 17 steps) on 16 vCPUs (AMD EPYC), summing to 17 min.", "r²SCAN single point, 19 runs (spin-polarised): from 23 s (31 atoms, 16 k-points) to 4.3 min (61 atoms, 36 k-points) on 16 vCPUs, summing to 36 min.", "Together these used 15 vCPU-hours.", "Its runs, timed or not, include those on the perfect crystal, but not any shared ones behind its element's energy."]}}